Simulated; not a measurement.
{"material": "amorphous SiO₂/largely crystalline HfO₂ with an oxide layer of 75% Zr and 25% Ta", "family": "dipole layers between amorphous silica and largely crystalline hafnia", "design": {"dopant": "Zr", "codopant": "Ta", "share": 25}, "added_cations_1e14_per_cm2": {"Ta": 1.81, "Zr": 5.44}, "method": "Learned potentials made this structure. NEP89 quenched the two films, and PET-MAD relaxed them, and then, with every mass set to 25 u, melted the middle of the stack at 5000 K, held it at 3200 K for 4.5 ps, cooled it to 1400 K in 9 ps and then to 100 K, and relaxed it. r²SCAN at 500 eV (PAW, Γ point, dipole correction) then relaxed it for up to 12 steps, towards 0.12 eV/Å. Atoms tagged 0 stayed where the potentials put them, and those tagged 2 moved as one body. The undoped stacks' and crystalline oxides' values were calculated beforehand in the DFT code, with the same PAW files. A threshold shift is the vacuum step of a blank, which is the same stack with a layer of HfO₂, less this stack's.", "check_against_measurements": "This method missed its check: for six elements, differences between mean shifts were 0.32 V off, where 0.25 was allowed and predicting no change gives 0.44. That supports a large change's direction, and not its size. The other quantities are unchecked. No measured shift was compared for Zr.", "limits": "There is no silicon channel, gate metal or fixed charge, and the layer was put at the interface by hand. The potentials have no explicit long-range electrostatics. PET-MAD's energies favour large dipoles more than r²SCAN's do, so it probably exaggerates differences between layers. The slab's free faces can set its gap. The melt's height is fixed by an assumed volume for each oxide, which the added thickness mostly repeats.", "note": "This is one small glass. Its step scatters from glass to glass by 0.6 to 1.2 V, depending on the layer, so only the mean of many is a prediction. A state's shares are as the DFT code divides it among the atoms, and another division would give other shares.", "zero_of_the_shifts": "The blank only adds HfO₂ to HfO₂, which should shift nothing, yet its vacuum step lies 0.26 ± 0.05 V from that of the stack with no layer, for an unknown cause. So the zero of these shifts is unsure by about that much, and those from the blank were mostly more negative than the measured ones. This layer's mean shift is negative from the blank and positive from the stack with no layer, so the calculation doesn't show which way it moves a threshold.", "threshold_shift_of_all_cells_V": {"mean": -0.126, "standard_error": 0.059, "cells": 127, "mean_from_the_stack_with_no_layer": 0.139}, "r2SCAN": {"vacuum_step_hafnia_less_silica_eV": -0.425, "slab_gap_eV": 3.593, "highest_filled_state_shares": {"Si": 0.0, "O": 0.94, "Hf": 0.03, "Zr": 0.02, "Ta": 0.0}, "lowest_empty_state_shares": {"Si": 0.02, "O": 0.36, "Hf": 0.03, "Zr": 0.02, "Ta": 0.58}, "threshold_shift_V": -0.948, "largest_force_left_eV_per_angstrom": 0.096, "dopants": {"Ta": {"effective_coordination_number": 5.3, "oxygen_bond_angstrom": 1.947, "share_of_its_oxygens_on_Si": 0.33, "share_of_its_oxygens_on_Hf": 0.56}, "Zr": {"effective_coordination_number": 4.67, "oxygen_bond_angstrom": 2.043, "share_of_its_oxygens_on_Si": 0.31, "share_of_its_oxygens_on_Hf": 0.69}}, "Si_O_Si_bridges": 41, "oxygens_on_one_Si": 14, "O_O_bonds": 0}, "structure_from_the_learned_potentials": {"cell_angstrom": [10.5, 10.5, 29.0], "elements": "Si Si Si O Si O Si O O O O Si Si Si Si O O Si O Si Si O O Si O Si O O Si O O Si O Si O Si Si O Si Si Si O O O O O O O O Si O O O O Si O O O O O O O O O O O O O O O O O O Hf Hf O O O O O O O O O Hf O O O O O O O O Hf O O O Hf O Hf O O Hf O Hf Hf Hf O O O Hf O O Hf Hf O O Hf O O Hf Hf O O O Hf Hf O O Hf Hf O Hf O O O O Hf Hf O O Hf O O Zr O Zr Ta Zr O O O O Ta O O O O O O O Zr O O O Zr Zr O O", "tags": "1011110001110111010111011010011010000100011100000101010010010000010101112111121121112221222121112212112211222222221122221121211112112121121212211111111111111111111111111", "positions_angstrom": [[1.933, 9.786, 14.119], [4.583, 10.281, 6.098], [5.698, 7.51, 11.132], [8.774, 9.311, 11.676], [9.838, 10.14, 10.645], [8.545, 3.754, 9.998], [7.96, 3.932, 8.483], [3.571, 0.845, 5.34], [2.392, 4.998, 7.602], [3.025, 10.178, 15.314], [5.864, 6.872, 9.662], [8.575, 7.637, 11.835], [2.43, 1.911, 5.856], [1.992, 3.947, 12.936], [4.922, 2.973, 10.458], [2.824, 0.964, 9.967], [4.439, 0.126, 7.7], [3.336, 5.595, 11.036], [9.932, 1.533, 7.356], [7.736, 3.347, 11.348], [6.432, 0.363, 15.451], [9.446, 6.87, 12.953], [4.771, 2.489, 8.878], [2.022, 1.011, 11.463], [8.296, 4.289, 12.537], [3.667, 1.329, 8.502], [3.109, 6.476, 9.719], [2.744, 3.464, 5.428], [8.448, 7.494, 6.654], [8.946, 8.574, 15.734], [2.441, 10.423, 12.648], [3.612, 7.319, 6.385], [2.031, 8.187, 14.403], [7.721, 10.218, 5.916], [0.664, 5.128, 5.736], [2.115, 6.365, 8.433], [6.062, 6.389, 8.123], [7.654, 1.788, 11.793], [2.249, 4.91, 5.977], [8.604, 1.15, 8.21], [9.87, 1.815, 5.752], [2.031, 5.289, 11.94], [0.132, 8.935, 9.893], [8.952, 7.0, 10.394], [9.361, 3.34, 5.415], [0.924, 1.578, 5.287], [7.606, 2.42, 8.025], [9.434, 7.773, 7.932], [8.337, 8.736, 5.614], [10.068, 7.511, 9.348], [4.711, 6.505, 7.263], [2.3, 2.45, 15.735], [7.852, 10.403, 7.529], [6.24, 3.803, 10.882], [9.651, 4.77, 6.158], [9.295, 4.494, 7.731], [0.678, 6.385, 9.138], [6.132, 10.405, 5.571], [3.072, 6.178, 5.328], [4.504, 6.511, 11.892], [4.128, 8.732, 5.798], [7.008, 7.414, 7.348], [8.808, 6.131, 5.824], [6.715, 4.896, 8.113], [2.352, 7.602, 7.394], [0.445, 0.621, 11.244], [8.712, 0.802, 5.173], [7.237, 7.046, 17.653], [2.51, 1.845, 7.484], [8.928, 0.582, 9.686], [5.508, 9.103, 11.157], [3.808, 4.116, 10.639], [8.706, 1.746, 23.754], [3.146, 7.376, 19.502], [7.872, 0.166, 19.782], [2.172, 9.15, 19.832], [4.677, 8.676, 20.14], [8.676, 3.497, 21.799], [6.312, 9.624, 16.44], [1.716, 4.572, 16.911], [1.021, 8.732, 23.827], [4.735, 4.935, 20.173], [3.737, 9.856, 17.675], [2.287, 5.557, 19.753], [4.83, 5.234, 22.284], [8.709, 8.738, 23.763], [8.673, 10.486, 21.807], [7.557, 4.983, 19.687], [5.95, 3.488, 21.987], [3.46, 1.739, 23.766], [8.679, 6.996, 21.798], [0.16, 1.652, 16.787], [0.706, 6.991, 21.998], [3.519, 3.992, 16.088], [4.843, 7.8, 15.003], [9.983, 5.389, 20.156], [3.461, 8.73, 23.754], [7.42, 6.988, 23.38], [7.962, 1.013, 15.617], [10.086, 5.242, 22.285], [3.313, 4.177, 13.841], [9.693, 6.888, 18.046], [7.414, 3.492, 23.38], [3.427, 6.968, 21.806], [0.777, 5.563, 18.388], [0.272, 3.459, 16.044], [10.086, 8.737, 22.297], [3.42, 10.491, 21.809], [3.421, 3.479, 21.8], [3.459, 5.225, 23.76], [10.086, 1.74, 22.292], [1.019, 1.74, 23.822], [1.016, 5.24, 23.818], [7.417, 10.49, 23.388], [8.401, 6.848, 19.654], [3.298, 6.005, 15.631], [0.698, 3.49, 22.001], [2.171, 10.486, 23.397], [6.27, 8.735, 23.811], [0.699, 10.487, 22.014], [9.321, 3.437, 19.564], [3.9, 0.069, 19.608], [6.265, 5.239, 23.809], [2.006, 2.529, 12.1], [8.706, 5.246, 23.751], [3.151, 8.045, 16.212], [2.25, 0.744, 16.862], [7.564, 2.22, 19.675], [4.569, 2.001, 20.17], [2.169, 6.982, 23.391], [0.494, 10.204, 19.333], [2.28, 1.195, 18.918], [4.829, 1.739, 22.29], [5.976, 0.109, 19.028], [6.267, 1.745, 23.813], [9.99, 1.455, 20.147], [4.098, 3.538, 17.992], [4.837, 8.734, 22.287], [9.669, 10.455, 16.197], [5.945, 10.489, 22.003], [7.344, 8.584, 19.715], [2.17, 3.486, 23.389], [5.952, 6.984, 21.989], [9.685, 4.125, 17.679], [5.914, 8.678, 18.157], [0.972, 3.518, 19.288], [6.978, 3.21, 15.701], [9.285, 5.191, 13.938], [2.908, 3.538, 19.71], [0.596, 4.112, 13.814], [4.917, 1.669, 11.441], [10.149, 5.83, 15.59], [6.226, 10.452, 13.873], [8.648, 6.91, 16.373], [4.431, 7.332, 17.899], [8.926, 3.514, 15.033], [6.865, 3.667, 17.491], [1.924, 7.222, 17.792], [5.564, 1.728, 15.689], [7.738, 5.899, 14.924], [9.937, 8.773, 20.205], [4.675, 6.098, 14.22], [0.896, 9.81, 17.343], [5.44, 4.486, 15.207], [0.505, 10.419, 14.619], [6.03, 3.627, 19.323], [6.256, 0.326, 12.004], [9.032, 10.373, 18.209], [7.004, 7.259, 12.093]]}, "structure_after_r2SCAN": {"cell_angstrom": [10.5, 10.5, 29.0], "elements": "Si Si Si O Si O Si O O O O Si Si Si Si O O Si O Si Si O O Si O Si O O Si O O Si O Si O Si Si O Si Si Si O O O O O O O O Si O O O O Si O O O O O O O O O O O O O O O O O O Hf Hf O O O O O O O O O Hf O O O O O O O O Hf O O O Hf O Hf O O Hf O Hf Hf Hf O O O Hf O O Hf Hf O O Hf O O Hf Hf O O O Hf Hf O O Hf Hf O Hf O O O O Hf Hf O O Hf O O Zr O Zr Ta Zr O O O O Ta O O O O O O O Zr O O O Zr Zr O O", "tags": "1011110001110111010111011010011010000100011100000101010010010000010101112111121121112221222121112212112211222222221122221121211112112121121212211111111111111111111111111", "positions_angstrom": [[2.156, 9.815, 13.938], [4.583, 10.281, 6.098], [5.746, 7.605, 11.061], [8.785, 9.395, 11.651], [9.884, 10.193, 10.64], [8.619, 3.774, 9.962], [7.96, 3.932, 8.483], [3.571, 0.845, 5.34], [2.392, 4.998, 7.602], [3.282, 10.27, 15.069], [5.91, 6.868, 9.649], [8.589, 7.726, 11.797], [2.43, 1.911, 5.856], [2.176, 4.013, 12.799], [4.986, 3.028, 10.427], [2.851, 0.953, 9.909], [4.439, 0.126, 7.7], [3.411, 5.684, 10.979], [9.932, 1.533, 7.356], [7.812, 3.429, 11.324], [6.718, 0.462, 15.254], [9.558, 7.0, 12.837], [4.771, 2.489, 8.878], [2.091, 1.05, 11.393], [8.358, 4.413, 12.474], [3.667, 1.329, 8.502], [3.156, 6.547, 9.659], [2.744, 3.464, 5.428], [8.448, 7.494, 6.654], [9.199, 8.722, 15.508], [2.613, 10.429, 12.46], [3.612, 7.319, 6.385], [2.3, 8.232, 14.237], [7.721, 10.218, 5.916], [0.664, 5.128, 5.736], [2.115, 6.365, 8.433], [6.062, 6.389, 8.123], [7.758, 1.881, 11.778], [2.249, 4.91, 5.977], [8.604, 1.15, 8.21], [9.87, 1.815, 5.752], [2.072, 5.34, 11.797], [0.15, 8.972, 9.883], [8.906, 7.082, 10.346], [9.361, 3.34, 5.415], [0.924, 1.578, 5.287], [7.606, 2.42, 8.025], [9.434, 7.773, 7.932], [8.337, 8.736, 5.614], [10.078, 7.547, 9.346], [4.711, 6.505, 7.263], [2.605, 2.592, 15.515], [7.852, 10.403, 7.529], [6.319, 3.852, 10.819], [9.651, 4.77, 6.158], [9.295, 4.494, 7.731], [0.688, 6.41, 9.158], [6.132, 10.405, 5.571], [3.072, 6.178, 5.328], [4.549, 6.64, 11.816], [4.128, 8.732, 5.798], [7.008, 7.414, 7.348], [8.808, 6.131, 5.824], [6.715, 4.896, 8.113], [2.352, 7.602, 7.394], [0.496, 0.68, 11.216], [8.712, 0.802, 5.173], [7.581, 7.202, 17.499], [2.51, 1.845, 7.484], [8.935, 0.604, 9.684], [5.608, 9.19, 10.981], [3.922, 4.222, 10.572], [9.111, 1.972, 23.476], [3.506, 7.584, 19.262], [8.21, 0.384, 19.546], [2.551, 9.37, 19.578], [5.052, 8.89, 19.869], [9.081, 3.722, 21.522], [6.677, 9.725, 16.244], [2.022, 4.78, 16.602], [1.426, 8.958, 23.55], [5.118, 5.167, 19.9], [4.096, 10.043, 17.406], [2.652, 5.761, 19.493], [5.235, 5.46, 22.006], [9.114, 8.964, 23.486], [9.078, 10.711, 21.53], [7.946, 5.168, 19.431], [6.355, 3.713, 21.71], [3.865, 1.964, 23.488], [9.084, 7.222, 21.52], [0.461, 1.778, 16.53], [1.111, 7.216, 21.72], [3.823, 4.142, 15.832], [5.194, 7.993, 14.738], [10.37, 5.607, 19.888], [3.866, 8.955, 23.476], [7.825, 7.213, 23.102], [8.243, 1.127, 15.32], [10.491, 5.468, 22.007], [3.536, 4.305, 13.611], [10.056, 7.092, 17.792], [7.819, 3.718, 23.102], [3.832, 7.193, 21.528], [1.148, 5.769, 18.118], [0.574, 3.594, 15.852], [10.491, 8.963, 22.019], [3.825, 10.717, 21.531], [3.826, 3.704, 21.522], [3.864, 5.451, 23.482], [10.491, 1.965, 22.014], [1.424, 1.966, 23.544], [1.421, 5.466, 23.54], [7.822, 10.715, 23.11], [8.778, 7.048, 19.413], [3.712, 6.162, 15.428], [1.103, 3.715, 21.724], [2.576, 10.711, 23.12], [6.675, 8.961, 23.534], [1.104, 10.713, 21.736], [9.681, 3.65, 19.313], [4.266, 0.289, 19.326], [6.67, 5.464, 23.531], [2.135, 2.571, 12.004], [9.111, 5.472, 23.473], [3.518, 8.206, 15.991], [2.573, 0.887, 16.61], [7.927, 2.428, 19.459], [4.948, 2.218, 19.892], [2.574, 7.207, 23.113], [0.856, 10.418, 19.086], [2.637, 1.388, 18.642], [5.234, 1.965, 22.012], [6.337, 0.312, 18.76], [6.672, 1.97, 23.535], [10.377, 1.679, 19.876], [4.432, 3.753, 17.734], [5.242, 8.959, 22.009], [9.941, 10.591, 15.98], [6.35, 10.714, 21.726], [7.729, 8.795, 19.511], [2.575, 3.711, 23.111], [6.357, 7.21, 21.711], [10.009, 4.354, 17.435], [6.278, 8.845, 17.983], [1.344, 3.725, 18.982], [7.256, 3.294, 15.465], [9.513, 5.29, 13.8], [3.275, 3.753, 19.447], [0.802, 4.173, 13.689], [4.992, 1.728, 11.401], [10.427, 6.011, 15.349], [6.414, 10.485, 13.711], [8.947, 7.069, 16.182], [4.788, 7.521, 17.664], [9.203, 3.64, 14.886], [7.214, 3.796, 17.243], [2.283, 7.43, 17.555], [5.835, 1.805, 15.516], [7.983, 6.001, 14.804], [10.331, 8.969, 19.936], [5.076, 6.263, 14.03], [1.211, 9.977, 17.112], [5.731, 4.552, 14.951], [0.743, 10.477, 14.398], [6.398, 3.83, 19.077], [6.385, 0.392, 11.87], [9.349, 10.574, 17.972], [7.015, 7.343, 12.084]]}, "run_times": ["melt and quench of 2 cells with the learned potential PET-MAD, 64 runs (169 atoms): 3,575 to 5,745 s each on 4 vCPUs (AMD EPYC).", "r²SCAN relaxation, 128 runs (169 atoms): 101 to 1,097 s each on 16 vCPUs (AMD EPYC, Intel Xeon).", "HSE06 single point, 4 runs (169 atoms): 649 to 826 s each on 16 vCPUs (AMD EPYC, Intel Xeon)."]}